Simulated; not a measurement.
{"material": "amorphous SiO₂/largely crystalline HfO₂ with an oxide layer of 50% Hg and 50% Lu", "family": "dipole layers between amorphous silica and largely crystalline hafnia", "design": {"dopant": "Lu", "codopant": "Hg", "share": 50}, "added_cations_1e14_per_cm2": {"Hg": 3.63, "Lu": 3.63}, "method": "Learned potentials made this structure. NEP89 quenched the two films, and PET-MAD relaxed them, and then, with every mass set to 25 u, melted the middle of the stack at 5000 K, held it at 3200 K for 4.5 ps, cooled it to 1400 K in 9 ps and then to 100 K, and relaxed it. r²SCAN at 500 eV (PAW, Γ point, dipole correction) then relaxed it for up to 12 steps, towards 0.12 eV/Å. Atoms tagged 0 stayed where the potentials put them, and those tagged 2 moved as one body. The undoped stacks' and crystalline oxides' values were calculated beforehand in the DFT code, with the same PAW files. A threshold shift is the vacuum step of a blank, which is the same stack with a layer of HfO₂, less this stack's.", "check_against_measurements": "This method missed its check: for six elements, differences between mean shifts were 0.32 V off, where 0.25 was allowed and predicting no change gives 0.44. That supports a large change's direction, and not its size. The other quantities are unchecked. No measured shift was compared for Hg. No measured shift was compared for Lu.", "limits": "There is no silicon channel, gate metal or fixed charge, and the layer was put at the interface by hand. The potentials have no explicit long-range electrostatics. PET-MAD's energies favour large dipoles more than r²SCAN's do, so it probably exaggerates differences between layers. The slab's free faces can set its gap. The melt's height is fixed by an assumed volume for each oxide, which the added thickness mostly repeats.", "note": "This is one small glass. Its step scatters from glass to glass by 0.6 to 1.2 V, depending on the layer, so only the mean of many is a prediction. A state's shares are as the DFT code divides it among the atoms, and another division would give other shares.", "zero_of_the_shifts": "The blank only adds HfO₂ to HfO₂, which should shift nothing, yet its vacuum step lies 0.26 ± 0.05 V from that of the stack with no layer, for an unknown cause. So the zero of these shifts is unsure by about that much, and those from the blank were mostly more negative than the measured ones.", "r2SCAN": {"vacuum_step_hafnia_less_silica_eV": -0.645, "slab_gap_eV": 0.457, "highest_filled_state_shares": {"O": 0.89, "Si": 0.0, "Hf": 0.04, "Lu": 0.01, "Hg": 0.06}, "lowest_empty_state_shares": {"O": 0.56, "Si": 0.01, "Hf": 0.01, "Lu": 0.01, "Hg": 0.41}, "threshold_shift_V": -0.926, "largest_force_left_eV_per_angstrom": 0.179, "dopants": {"Hg": {"effective_coordination_number": 2.53, "oxygen_bond_angstrom": 2.104, "share_of_its_oxygens_on_Si": 0.6, "share_of_its_oxygens_on_Hf": 0.3}, "Lu": {"effective_coordination_number": 4.92, "oxygen_bond_angstrom": 2.2, "share_of_its_oxygens_on_Si": 0.47, "share_of_its_oxygens_on_Hf": 0.53}}, "Si_O_Si_bridges": 41, "oxygens_on_one_Si": 14, "O_O_bonds": 0}, "structure_from_the_learned_potentials": {"cell_angstrom": [10.5, 10.5, 29.0], "elements": "O Si Si O O Si Si O O Si O O O O O O Si Si O O O O O Si O O O O O Si O O Si Si Si O O O O O Si O Si O O Si O Si O O O O O O Si Si Si O Si O Si O O O O O Si Si Si O O O O O O O Hf O O Hf Hf O Hf O Hf O O Hf O O O Hf O O Hf O Hf O O Hf O O O O Hf O O O Hf Hf O O O Hf O Hf O Hf O O O Hf O Hf O Hf O O O Hf O O Hf O O Hf O Hf O O O Hf O O Lu O O Lu Hg O O Lu Hg Hg O O O O O O Lu Hg", "tags": "011101101001001000001100111100000101100011010011010001100011010011011000122121121211212112122221111211222212211222212111211221121211122122112122111111111111111111", "positions_angstrom": [[3.617, 1.126, 7.288], [4.999, 1.299, 14.239], [10.048, 0.182, 11.698], [9.054, 0.974, 10.548], [2.63, 7.328, 5.462], [6.794, 4.676, 10.716], [1.414, 1.849, 10.424], [6.095, 4.151, 5.699], [4.601, 7.282, 15.292], [1.507, 3.139, 6.084], [9.418, 0.23, 5.916], [10.481, 6.614, 10.874], [2.141, 4.634, 5.846], [0.182, 6.115, 5.908], [6.299, 3.192, 10.111], [10.441, 2.784, 5.752], [6.279, 2.517, 5.889], [1.749, 6.162, 6.238], [7.219, 9.412, 6.767], [8.988, 1.961, 7.838], [1.03, 0.912, 11.713], [10.327, 9.168, 11.238], [2.459, 2.173, 5.188], [8.832, 9.543, 6.868], [6.461, 4.76, 12.28], [7.969, 7.454, 10.67], [5.344, 7.955, 11.219], [1.795, 7.809, 12.489], [9.32, 8.074, 6.472], [2.61, 7.685, 8.557], [4.846, 8.746, 6.229], [6.202, 2.205, 7.488], [6.778, 5.261, 6.689], [6.933, 8.264, 11.736], [9.443, 6.507, 6.844], [0.614, 1.136, 9.188], [9.261, 0.397, 13.055], [1.699, 2.822, 7.679], [9.465, 6.393, 8.475], [7.808, 2.2, 5.437], [3.414, 7.612, 16.334], [5.818, 5.789, 10.111], [3.26, 8.761, 6.005], [7.106, 7.86, 13.272], [5.09, 1.649, 5.172], [9.194, 1.832, 6.214], [2.932, 1.694, 9.827], [0.888, 7.945, 11.156], [9.324, 9.931, 8.367], [8.371, 4.938, 10.405], [3.969, 6.852, 8.871], [2.619, 8.9, 7.483], [6.53, 4.688, 8.189], [4.232, 0.388, 13.162], [6.729, 3.793, 13.539], [3.077, 2.262, 8.316], [6.088, 8.315, 7.135], [6.265, 6.781, 6.644], [9.06, 6.39, 10.088], [1.069, 3.381, 10.712], [3.602, 1.123, 5.658], [1.895, 8.215, 9.892], [8.343, 5.433, 6.345], [1.749, 6.509, 7.845], [7.087, 9.812, 11.419], [1.584, 8.396, 18.165], [5.746, 3.326, 8.566], [9.546, 0.915, 8.976], [5.282, 7.248, 9.769], [5.972, 8.356, 8.767], [3.092, 10.142, 5.155], [4.138, 3.494, 8.416], [8.097, 2.964, 13.16], [0.187, 7.88, 21.822], [0.236, 9.631, 23.776], [8.249, 6.357, 16.124], [1.602, 9.629, 22.301], [6.457, 0.524, 14.526], [7.2, 0.413, 18.192], [6.85, 2.622, 22.32], [0.389, 8.126, 19.642], [5.439, 0.877, 21.831], [7.677, 0.76, 16.22], [1.274, 2.681, 20.279], [9.442, 4.374, 23.412], [1.429, 0.94, 17.995], [8.294, 9.627, 23.842], [10.435, 4.213, 19.597], [3.53, 4.43, 16.599], [7.962, 4.372, 22.033], [6.646, 6.168, 20.26], [6.85, 6.124, 22.32], [3.037, 9.627, 23.836], [8.296, 6.127, 23.842], [1.601, 2.628, 22.299], [6.755, 9.41, 20.186], [5.222, 7.676, 19.603], [3.272, 9.249, 16.39], [3.89, 3.705, 18.932], [6.854, 9.624, 22.315], [3.902, 7.152, 17.864], [6.779, 2.553, 16.553], [5.48, 2.623, 23.792], [5.435, 4.372, 21.833], [1.6, 6.129, 22.301], [2.716, 7.88, 22.017], [6.424, 7.774, 18.052], [7.965, 7.874, 22.028], [9.44, 7.876, 23.411], [5.584, 4.491, 19.784], [4.1, 5.98, 19.959], [5.436, 7.868, 21.833], [8.295, 2.622, 23.845], [9.442, 0.876, 23.41], [5.481, 6.121, 23.792], [2.808, 9.987, 18.183], [0.185, 4.378, 21.82], [5.746, 0.662, 19.589], [1.565, 9.809, 20.217], [9.49, 7.562, 18.333], [0.238, 2.629, 23.777], [4.8, 2.947, 17.128], [6.394, 2.58, 20.16], [4.184, 4.377, 23.414], [5.48, 9.625, 23.783], [2.904, 5.4, 18.336], [9.469, 1.292, 16.018], [2.719, 0.877, 22.015], [9.734, 2.446, 18.794], [4.184, 7.876, 23.414], [4.293, 9.534, 19.519], [1.347, 2.848, 14.744], [0.25, 0.968, 19.659], [2.715, 4.381, 22.018], [0.236, 6.127, 23.778], [7.972, 8.943, 18.366], [0.19, 0.882, 21.82], [4.185, 0.876, 23.412], [5.632, 2.549, 13.316], [4.424, 1.198, 18.174], [7.967, 0.875, 22.025], [7.776, 4.488, 16.708], [3.038, 2.628, 23.828], [3.038, 6.13, 23.833], [10.28, 6.122, 16.902], [7.853, 9.22, 16.337], [1.082, 4.489, 17.95], [0.492, 2.55, 16.701], [3.082, 9.285, 12.952], [6.671, 4.617, 14.887], [6.068, 4.565, 17.849], [6.734, 7.581, 15.313], [2.057, 4.361, 12.271], [10.066, 2.899, 13.819], [9.547, 9.803, 19.534], [9.66, 4.154, 16.078], [4.234, 1.888, 15.491], [1.157, 6.113, 20.0], [8.976, 4.963, 18.467], [2.027, 6.664, 16.215], [7.318, 0.961, 12.511], [2.849, 4.905, 14.625]]}, "structure_after_r2SCAN": {"cell_angstrom": [10.5, 10.5, 29.0], "elements": "O Si Si O O Si Si O O Si O O O O O O Si Si O O O O O Si O O O O O Si O O Si Si Si O O O O O Si O Si O O Si O Si O O O O O O Si Si Si O Si O Si O O O O O Si Si Si O O O O O O O Hf O O Hf Hf O Hf O Hf O O Hf O O O Hf O O Hf O Hf O O Hf O O O O Hf O O O Hf Hf O O O Hf O Hf O Hf O O O Hf O Hf O Hf O O O Hf O O Hf O O Hf O Hf O O O Hf O O Lu O O Lu Hg O O Lu Hg Hg O O O O O O Lu Hg", "tags": "011101101001001000001100111100000101100011010011010001100011010011011000122121121211212112122221111211222212211222212111211221121211122122112122111111111111111111", "positions_angstrom": [[3.617, 1.126, 7.288], [5.01, 1.187, 14.116], [10.029, 0.206, 11.692], [9.016, 0.959, 10.525], [2.63, 7.328, 5.462], [6.781, 4.669, 10.73], [1.389, 1.893, 10.42], [6.095, 4.151, 5.699], [4.701, 6.974, 15.139], [1.507, 3.139, 6.084], [9.418, 0.23, 5.916], [10.467, 6.597, 10.891], [2.141, 4.634, 5.846], [0.182, 6.115, 5.908], [6.308, 3.173, 10.114], [10.441, 2.784, 5.752], [6.279, 2.517, 5.889], [1.749, 6.162, 6.238], [7.219, 9.412, 6.767], [8.988, 1.961, 7.838], [0.978, 1.002, 11.727], [10.363, 9.187, 11.289], [2.459, 2.173, 5.188], [8.832, 9.543, 6.868], [6.41, 4.743, 12.282], [7.967, 7.448, 10.593], [5.358, 7.934, 11.222], [1.817, 7.72, 12.458], [9.32, 8.074, 6.472], [2.61, 7.685, 8.557], [4.846, 8.746, 6.229], [6.202, 2.205, 7.488], [6.778, 5.261, 6.689], [6.962, 8.173, 11.737], [9.443, 6.507, 6.844], [0.598, 1.152, 9.202], [9.195, 0.478, 13.009], [1.699, 2.822, 7.679], [9.465, 6.393, 8.475], [7.808, 2.2, 5.437], [3.531, 7.262, 16.173], [5.815, 5.776, 10.106], [3.26, 8.761, 6.005], [7.196, 7.616, 13.203], [5.09, 1.649, 5.172], [9.194, 1.832, 6.214], [2.906, 1.735, 9.844], [0.885, 7.933, 11.151], [9.324, 9.931, 8.367], [8.366, 4.922, 10.425], [3.969, 6.852, 8.871], [2.619, 8.9, 7.483], [6.53, 4.688, 8.189], [4.261, 0.346, 12.963], [6.67, 3.763, 13.534], [3.077, 2.262, 8.316], [6.088, 8.315, 7.135], [6.265, 6.781, 6.644], [9.052, 6.369, 10.069], [1.007, 3.448, 10.64], [3.602, 1.123, 5.658], [1.868, 8.216, 9.88], [8.343, 5.433, 6.345], [1.749, 6.509, 7.845], [7.135, 9.727, 11.501], [1.51, 7.886, 18.016], [5.746, 3.326, 8.566], [9.538, 0.913, 8.961], [5.287, 7.243, 9.764], [5.972, 8.356, 8.767], [3.092, 10.142, 5.155], [4.138, 3.494, 8.416], [8.033, 2.954, 13.138], [0.244, 7.52, 21.733], [0.293, 9.271, 23.687], [8.381, 6.039, 16.109], [1.659, 9.269, 22.212], [6.48, 0.44, 14.328], [7.195, 0.121, 18.027], [6.907, 2.262, 22.231], [0.359, 7.782, 19.586], [5.496, 0.517, 21.742], [7.685, 0.46, 16.041], [1.312, 2.336, 20.171], [9.499, 4.013, 23.323], [1.469, 0.527, 17.893], [8.351, 9.267, 23.753], [10.48, 3.854, 19.554], [3.421, 4.078, 16.6], [8.019, 4.012, 21.944], [6.718, 5.82, 20.152], [6.907, 5.763, 22.231], [3.094, 9.267, 23.747], [8.353, 5.766, 23.753], [1.658, 2.268, 22.21], [6.793, 9.063, 20.052], [5.312, 7.337, 19.534], [3.288, 8.869, 16.309], [3.946, 3.374, 18.911], [6.911, 9.264, 22.226], [3.868, 6.717, 17.704], [6.806, 2.28, 16.386], [5.537, 2.262, 23.703], [5.492, 4.012, 21.744], [1.657, 5.769, 22.212], [2.773, 7.52, 21.928], [6.434, 7.457, 17.914], [8.022, 7.514, 21.939], [9.497, 7.515, 23.322], [5.672, 4.139, 19.717], [4.172, 5.673, 19.936], [5.493, 7.508, 21.744], [8.352, 2.262, 23.756], [9.5, 0.516, 23.322], [5.538, 5.761, 23.703], [2.792, 9.527, 18.118], [0.242, 4.018, 21.731], [5.775, 0.331, 19.482], [1.612, 9.418, 20.068], [9.412, 7.191, 18.375], [0.295, 2.268, 23.688], [4.807, 2.628, 17.065], [6.454, 2.225, 20.046], [4.24, 4.016, 23.325], [5.537, 9.265, 23.694], [2.919, 5.053, 18.458], [9.503, 1.015, 15.864], [2.776, 0.517, 21.926], [9.83, 2.075, 18.647], [4.241, 7.516, 23.325], [4.323, 9.16, 19.389], [1.511, 2.619, 14.658], [0.312, 0.6, 19.592], [2.772, 4.021, 21.929], [0.293, 5.766, 23.689], [7.963, 8.656, 18.24], [0.247, 0.522, 21.731], [4.242, 0.515, 23.323], [5.55, 2.543, 13.292], [4.45, 0.882, 18.089], [8.024, 0.515, 21.936], [7.824, 4.167, 16.676], [3.095, 2.268, 23.739], [3.095, 5.77, 23.744], [10.289, 5.874, 16.936], [7.879, 8.933, 16.194], [1.098, 4.17, 17.881], [0.505, 2.178, 16.755], [3.14, 9.209, 12.825], [6.65, 4.575, 14.895], [6.084, 4.227, 17.754], [6.822, 7.18, 15.221], [1.41, 4.478, 12.381], [9.97, 2.604, 13.929], [9.581, 9.484, 19.405], [9.744, 3.826, 15.977], [4.223, 1.616, 15.414], [1.234, 5.722, 19.904], [9.003, 4.582, 18.396], [2.085, 6.423, 15.773], [7.236, 1.05, 12.255], [2.226, 4.533, 14.896]]}, "run_times": ["melt and quench of 2 cells with the learned potential PET-MAD, 64 runs (162 atoms): 2,402 to 5,779 s each on 4 vCPUs (AMD EPYC, Intel Xeon).", "r²SCAN relaxation, 122 runs (162 atoms): 155 to 1,559 s each on 16 vCPUs (AMD EPYC, Intel Xeon).", "HSE06 single point, 3 runs (162 atoms): 502 to 911 s each on 16 vCPUs (AMD EPYC, Intel Xeon)."]}